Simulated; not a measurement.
{"subject": "Segregation of Si in place of Cu to the (112)[1-10] symmetric tilt boundary of CuAl2 (θ phase)", "series": ["Guests in place of Cu at the (112)[1-10] symmetric tilt boundary of CuAl2 (θ phase), in which the guest changes", "Si in place of Cu at the grain boundaries of CuAl2 (θ phase), in which the boundary changes"], "method": "Plane-wave PAW r²SCAN, at a cutoff of 450 eV, with no spin–orbit coupling, zero-point energy or entropy. The periodic cell has 138 sites and one guest for every 0.83 nm² of the boundary, 9.8 Å from its images. Its size is fixed, and its second boundary, whose atoms are held, is 12.1 Å away. The learned potential PET-MAD proposed forms at the boundary from 61 starts. r²SCAN relaxed 11 of those forms, mostly the likeliest to be lowest. The perfect crystal, in a cell of 96 sites, was searched likewise. Throughout, the perfect crystal included, the guest replaces one Cu atom. It may prefer another sort of site, which isn't compared here. A guest beside a vacancy wasn't tried, and a large one may lie lower there. Relaxations ran to 0.015 eV/Å, looser than the program's default, on 6 k-points with a Gaussian smearing of 0.25 eV. Each energy is a single point on 31 k-points, at a smearing of 0.15 eV, with a search for lower electronic states, extrapolated to no smearing. In those the program solves a few k-points and interpolates to the rest, which isn't its default, and the search's trials take a coarser mesh. The other cells' meshes are about as dense. The other methods are such single points on r²SCAN's lowest structures, scaled to their own volume of CuAl2: PBEsol (360 eV, lengths × 1.0011) and RPBE (360 eV, lengths × 1.0199). Neighbours are an element's atoms up to 1.25 times as far as its nearest. A Bader charge is left out where the program warned that the basins are ill-defined. A segregation energy is a form's energy less that of the guest's lowest form in the perfect crystal, so a negative one means that the boundary binds it. Whether the guest would dissolve or precipitate isn't tested.", "known_errors": "In our tests on 6 cases in conducting compounds, twice the area moved the lowest segregation energy by 0.03 eV on average (3% of the mean size, and at most 0.05 eV), and the change in the work of separation by 0.02 eV on average (2% of the mean size, and at most 0.03 eV). Harder searches on other potentials found a form over 0.05 eV lower, in the bulk or at the boundary, in 1 of 20 random cases, and on the faces in 1 of 20. The wider cells were of NiAl, RuAl and TiN, the searches were in those, ZrN and TaN, and neither had a silicide or an antisite.", "lab_check": "Too few measurements could be compared to pass or fail our segregation energies in conducting compounds. Against the only one, a loosely measured free energy in NiAl, r²SCAN bound the guest too strongly, by 438% of the measured size.", "clean_boundary": {"method": "r²SCAN", "crystal": "θ phase", "disorientation_deg": 59.03, "energy_J_m2": 0.232, "excess_volume_A": 0.06, "work_of_separation_J_m2": 2.27, "roomiest_hole_radius_A": 2.33, "roomiest_hole_radius_in_the_bulk_A": 1.85, "repeat_in_coincidence_cells": 2, "found_by": "A search of 14,672 trials on interatomic potentials, ranked by the learned PET-MAD, varied the grains' slide, the boundary's number of atoms and its repeat, at the crystal's composition. r²SCAN relaxed the lowest candidates, and this is the lowest of those that ended soundly, or the simplest that ties with it."}, "in_the_perfect_crystal": [{"form": "in place of Cu", "r²SCAN": {"site_without_the_guest": {"neighbours": "2 Cu at a mean 2.40 Å and 8 Al at a mean 2.56 Å", "Voronoi_volume_A3": 12.1}, "guest_to_neighbours_A": {"Cu": [2.35, 2.36], "Al": [2.64, 2.64, 2.64, 2.64, 2.64, 2.64, 2.64, 2.64]}, "guest_Voronoi_volume_A3": 13.0, "largest_move_of_the_host_A": 0.09, "guest_Bader_charge_e": -2.14}}], "at_the_boundary": [{"form": "in place of Cu, on the plane", "such_places_per_nm2": 1.21, "r²SCAN": {"site_without_the_guest": {"neighbours": "7 Al at a mean 2.59 Å and 2 Cu at a mean 2.60 Å", "Voronoi_volume_A3": 13.8}, "guest_to_neighbours_A": {"Cu": [2.37, 2.61], "Al": [2.54, 2.55, 2.64, 2.71, 2.74, 2.75, 2.8, 3.08]}, "guest_Voronoi_volume_A3": 14.6, "largest_move_of_the_host_A": 0.24, "guest_Bader_charge_e": -1.71, "segregation_energy_eV": 0.2}}, {"form": "in place of Cu, 1.9 Å from the plane", "such_places_per_nm2": 1.21, "r²SCAN": {"site_without_the_guest": {"neighbours": "8 Al at a mean 2.58 Å and 2 Cu at a mean 2.70 Å", "Voronoi_volume_A3": 13.3}, "guest_to_neighbours_A": {"Cu": [2.36], "Al": [2.51, 2.57, 2.59, 2.61, 2.66, 2.68, 2.69, 2.86]}, "guest_Voronoi_volume_A3": 14.5, "largest_move_of_the_host_A": 0.29, "segregation_energy_eV": 0.2}}, {"form": "in place of Cu, on the plane (the roomiest site)", "such_places_per_nm2": 1.21, "r²SCAN": {"site_without_the_guest": {"neighbours": "9 Al at a mean 2.68 Å and 2 Cu at a mean 2.70 Å", "Voronoi_volume_A3": 13.9}, "guest_to_neighbours_A": {"Cu": [2.4], "Al": [2.48, 2.62, 2.64, 2.65, 2.69, 2.77, 2.83, 2.88, 2.93]}, "guest_Voronoi_volume_A3": 14.5, "largest_move_of_the_host_A": 0.2, "guest_Bader_charge_e": -2.02, "segregation_energy_eV": 0.27}}, {"form": "in place of Cu, 1.5 Å from the plane", "such_places_per_nm2": 1.21, "r²SCAN": {"site_without_the_guest": {"neighbours": "8 Al at a mean 2.59 Å and 2 Cu at a mean 2.62 Å", "Voronoi_volume_A3": 13.1}, "guest_to_neighbours_A": {"Cu": [2.42, 2.68], "Al": [2.51, 2.52, 2.61, 2.64, 2.72, 2.77, 2.78, 2.86]}, "guest_Voronoi_volume_A3": 14.1, "largest_move_of_the_host_A": 0.23, "segregation_energy_eV": 0.3}}, {"form": "in place of Cu, 1.9 Å from the plane", "such_places_per_nm2": 1.21, "r²SCAN": {"site_without_the_guest": {"neighbours": "9 Al at a mean 2.63 Å and 2 Cu at a mean 2.62 Å", "Voronoi_volume_A3": 13.0}, "guest_to_neighbours_A": {"Cu": [2.35], "Al": [2.55, 2.57, 2.58, 2.61, 2.64, 2.65, 2.76, 2.77]}, "guest_Voronoi_volume_A3": 14.2, "largest_move_of_the_host_A": 0.59, "segregation_energy_eV": 0.31}}, {"form": "in place of Cu, 1.9 Å from the plane", "such_places_per_nm2": 1.21, "r²SCAN": {"site_without_the_guest": {"neighbours": "8 Al at a mean 2.53 Å and 1 Cu at a mean 2.46 Å", "Voronoi_volume_A3": 12.8}, "guest_to_neighbours_A": {"Cu": [2.38], "Al": [2.54, 2.54, 2.56, 2.59, 2.62, 2.73, 2.79, 2.85]}, "guest_Voronoi_volume_A3": 14.6, "largest_move_of_the_host_A": 0.32, "segregation_energy_eV": 0.32}}, {"form": "in place of Cu, 1.6 Å from the plane (the tightest site)", "such_places_per_nm2": 1.21, "r²SCAN": {"site_without_the_guest": {"neighbours": "8 Al at a mean 2.55 Å and 2 Cu at a mean 2.48 Å", "Voronoi_volume_A3": 12.3}, "guest_to_neighbours_A": {"Cu": [2.38, 2.4], "Al": [2.53, 2.55, 2.61, 2.64, 2.67, 2.72, 2.73, 2.83]}, "guest_Voronoi_volume_A3": 13.4, "largest_move_of_the_host_A": 0.24, "segregation_energy_eV": 0.46}}], "lowest_form": {"segregation_energy_eV": {"r²SCAN": 0.2, "PBEsol": 0.2, "RPBE": 0.23}, "agreement": "The methods agree on the sign. In r²SCAN, PBEsol and RPBE the guest prefers the bulk. They span 0.03 eV, or 13% of the largest."}, "cohesion": {"method": "The cell is parted at the weakest cut that was found for the clean boundary (others may be as weak) by 13 Å of vacuum, with a dipole correction, and relaxed. The change in the work of separation is the guest's energy on the faces less that in its lowest form at the boundary (Rice and Wang's measure), so a positive one strengthens it and a negative one embrittles it. This is ideal brittle parting, with no plasticity, and it matters only as far as the guest gathers there. r²SCAN relaxed 6 of the potential's forms on the faces.", "lab_check": "Too few measurements could be compared to pass or fail our changes to cohesion in conducting compounds. r²SCAN had the right sign for 0 of 2 guests that mechanical tests find to strengthen NiAl's boundaries, or for 2 of 2 with the guest left where the cut finds it. No other compound was checked.", "doubts": ["Some of these results are doubtful; see the notes after them."], "with_the_guest_in_its_lowest_form_on_or_just_under_either_face": {"form": "in place of Cu, 0.4 Å beneath the outermost plane of a face that ends in Al, though open to the vacuum", "r²SCAN": {"site_without_the_guest": {"neighbours": "5 Al at a mean 2.45 Å and 2 Cu at a mean 2.58 Å"}, "guest_to_neighbours_A": {"Al": [2.39, 2.51, 2.51, 2.75, 2.76], "Cu": [2.53, 2.54]}, "largest_move_of_the_host_A": 0.22, "guest_Bader_charge_e": -1.74, "change_in_work_function_eV": 0.0, "segregation_energy_eV": -0.6}, "change_in_work_of_separation_eV_per_guest": {"r²SCAN": -0.8, "PBEsol": -0.69, "RPBE": -0.63}, "at_this_coverage": {"r²SCAN": {"J_m2": -0.15, "percent_of_the_clean_work": -6.8}}, "agreement": "The methods agree on the sign. In r²SCAN, PBEsol and RPBE it lowers the work of separation of the boundary. They span 0.17 eV, or 21% of the largest."}, "with_the_guest_left_where_that_cut_finds_it": {"form": "in place of Cu, in the outermost plane of a face that ends in Al", "r²SCAN": {"site_without_the_guest": {"neighbours": "6 Al at a mean 2.53 Å and 2 Cu at a mean 2.64 Å"}, "guest_off_that_site_A": 0.76, "guest_to_neighbours_A": {"Al": [2.49, 2.5, 2.56, 2.59, 2.78], "Cu": [2.77]}, "largest_move_of_the_host_A": 1.32, "guest_Bader_charge_e": -1.89, "change_in_work_function_eV": -0.03, "segregation_energy_eV": -0.24}, "change_in_work_of_separation_eV_per_guest": {"r²SCAN": -0.44, "PBEsol": -0.34, "RPBE": -0.38}, "at_this_coverage": {"r²SCAN": {"J_m2": -0.09, "percent_of_the_clean_work": -3.8}}, "agreement": "The methods agree on the sign. In r²SCAN, PBEsol and RPBE it lowers the work of this parting, which isn't the easiest. They span 0.10 eV, or 23% of the largest."}, "notes_on_the_results": {"doubts": ["So its faces are metastable, and the value of a guest that disturbs them is unsure by up to about 0.7 eV."]}}, "structure": {"about": "The lowest form at the boundary, relaxed in r²SCAN, in Å, from the guest outwards. The boundary is normal to z.", "cell": [[8.487, 4.875, 0.0], [0.0, 9.75, 0.0], [0.0, 0.0, 24.134]], "atoms": "Si 0.00 0.00 0.00; Cu -1.04 -1.45 1.56; Al 0.21 0.85 -2.38; Al 2.52 -0.27 -0.27; Cu 1.02 -1.56 -1.83; Al 1.13 2.12 1.09; Al 1.15 -0.36 2.43; Al -1.13 -2.39 -0.70; Al -1.02 2.47 -0.65; Al -1.84 0.98 1.87; Al 1.21 -2.71 0.81; Al -2.57 0.67 -2.05; Al -3.27 -0.83 0.25; Cu -3.34 1.81 0.10; Cu 1.03 3.19 -1.90; Cu -1.04 3.35 1.66; Cu -1.02 -0.35 3.78; Al -1.01 -1.76 -3.46; Cu 3.36 -1.57 1.57; Al 3.27 2.15 -1.02; Cu -3.14 -1.79 -1.98; Al 3.22 -0.29 -2.83; Cu 1.11 -0.51 -4.16; Al -0.24 2.13 3.79; Al 4.01 0.99 1.78; Al 3.15 -2.90 -1.51; Al -1.72 -3.84 1.82; Al 0.42 -4.02 -2.26; Al -3.16 -1.58 3.04; Al -0.23 -2.73 3.81; Al -1.02 3.10 -3.49; Cu -0.35 -4.81 -0.12; Cu 3.22 3.31 1.55; Al 2.43 2.08 3.76; Cu 3.25 -0.37 3.75; Al 1.91 1.98 -4.19; Al -1.02 0.75 -4.85; Al 2.18 4.64 -0.24; Cu -3.15 -0.53 -4.12; Al 2.42 -2.76 3.78; Al -2.42 -4.20 -2.11; Al 1.09 -0.44 5.21; Al 1.06 4.68 2.38; Al 1.91 -2.88 -4.20; Al -3.17 0.92 4.45; Al -3.92 1.94 -4.13; Cu -1.05 0.84 5.87; Al 3.20 4.36 -2.79; Cu 1.11 4.35 -4.15; Al -3.04 -5.48 0.25; Al -1.82 -1.59 5.87; Al -1.00 -4.10 -4.80; Cu 1.11 0.70 -6.26; Al -3.91 -2.94 -4.13; Al 3.23 -0.57 -5.59; Al 0.34 -1.73 -6.24; Cu -1.03 -5.19 3.80; Cu 3.18 4.48 3.78; Cu 3.20 0.82 5.83; Al -3.15 -3.91 4.45; Al -2.35 -1.76 -6.21; Al 1.07 2.10 6.50; Al 1.07 4.44 5.21; Al -1.80 3.29 5.88; Cu -3.14 0.67 -6.20; Al 0.35 3.14 -6.25; Al 3.76 5.76 1.81; Al 1.08 -2.78 6.51; Cu -1.04 -4.02 5.90; Al 3.97 -1.62 5.86; Al -2.36 3.12 -6.21; Cu -3.14 -5.41 -4.13; Cu -3.18 -6.59 -1.97; Cu 1.12 -4.18 -6.23; Al -1.00 0.61 -7.65; Al 3.22 4.30 -5.58; Al 3.97 3.25 5.85; Al -3.12 -6.48 3.13; Al 3.23 1.96 -6.89; Al -3.17 0.74 7.28; Al -0.28 -0.42 7.96; Cu -3.12 -4.19 -6.20; Al 3.25 -2.92 -6.88; Al 2.39 -0.48 7.91; Cu -1.05 2.04 7.96; Cu -1.06 -2.84 7.98; Al 1.91 -0.55 -8.33; Cu 1.11 1.91 -8.36; Cu 3.20 5.70 5.84; Cu 3.18 2.01 7.92; Al -1.00 -4.26 -7.64; Cu 1.15 -2.95 -8.30; Al -3.18 -4.13 7.27; Cu 3.18 -2.87 7.92; Cu -3.12 1.88 -8.28; Al -0.28 4.46 7.98; Al -3.92 -0.59 -8.29; Al -0.99 -1.75 -9.02; Al -3.19 -1.60 8.60; Cu -3.12 -2.98 -8.27; Al 2.38 4.38 7.90; Al 1.07 1.82 9.28; Al 1.91 4.30 -8.31; Al -1.01 3.17 -9.01; Al 1.08 -2.94 9.31; Al -1.78 0.81 9.98; Cu -1.05 -1.60 10.09; Al 0.36 0.56 -10.30; Al 3.24 1.87 -9.69; Al -2.39 0.53 -10.25; Al 3.92 0.67 9.83; Cu -1.05 3.24 10.09; Al -3.91 -5.47 -8.28; Cu 1.11 -1.77 -10.53; Cu 3.23 -1.74 10.14; Al -1.73 -4.02 10.07; Cu -3.09 -1.80 -10.45; Cu 1.00 3.13 -10.55; Al 1.02 -0.62 10.99; Al 0.50 -4.21 -10.25; Cu 3.23 3.11 10.19; Al -3.19 -6.47 8.59; Cu -3.09 3.07 -10.45; Al -2.49 -4.25 -10.26; Al 3.20 -0.56 -11.04; Al 1.11 4.36 10.72; Al -3.09 -1.07 11.36; Al 3.89 5.51 9.82; Al -1.07 2.10 -11.86; Al 1.93 1.74 11.81; Al -0.96 -2.52 -11.80; Al 3.28 6.64 -9.71; Al 3.18 4.23 -11.23; Al 2.13 -3.13 11.84; Cu -3.84 1.41 11.97; Cu -0.93 -5.21 -11.88; Al -3.19 -5.89 11.36; Cu -4.12 -3.37 12.06"}, "run_times": ["relaxations with the learned potential PET-MAD, which propose the guest's sites, 3 runs (96 to 138 atoms): 66 to 336 s each on 16 vCPUs (AMD EPYC).", "r²SCAN relaxation, 27 runs (96 to 138 atoms): 78 to 921 s each on 8 vCPUs (AMD EPYC, Intel Xeon).", "r²SCAN single point, with a search for lower electronic states, in the DFT code, 2 runs (96 atoms): 289 to 375 s each on 8 vCPUs (AMD EPYC).", "PBEsol stresses of the perfect crystal, for its lattice, in the DFT code (6 atoms): 51 s on 16 vCPUs (AMD EPYC).", "PBEsol single point, with a search for lower electronic states, in the DFT code, 2 runs (96 atoms): 152 to 158 s each on 8 vCPUs (AMD EPYC).", "RPBE stresses of the perfect crystal, for its lattice, in the DFT code (6 atoms): 49 s on 16 vCPUs (AMD EPYC).", "RPBE single point, with a search for lower electronic states, in the DFT code, 2 runs (96 atoms): 117 to 138 s each on 8 vCPUs (AMD EPYC).", "r²SCAN single point, with a search for lower electronic states, in the DFT code (138 atoms): 32 s on one H100.", "r²SCAN single point, with a search for lower electronic states, in the DFT code, 10 runs (138 atoms): 26 to 51 s each on one H200.", "PBEsol single point, with a search for lower electronic states, in the DFT code, 4 runs (138 atoms): 17 to 28 s each on one H200.", "PBEsol single point, with a search for lower electronic states, in the DFT code (138 atoms): 16 s on one H100.", "RPBE single point, with a search for lower electronic states, in the DFT code, 4 runs (138 atoms): 14 to 19 s each on one H200.", "RPBE single point, with a search for lower electronic states, in the DFT code (138 atoms): 23 s on one H100."]}